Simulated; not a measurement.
{"film": "amorphous Ga–Zn oxide (Ga:Zn = 1:1)", "defect": "one added H", "method": "Plane-wave PAW DFT in VASP 6.6.1, with the potentials In_d, Ga_d_GW, Zn, O and H, at 450 eV, in a periodic amorphous cell of about 72 metal atoms, made self-consistent at the one k-point (¼, ¼, ¼). Each run begins with a rough one in PBEsol, which in a charged cell gives a BRMIX warning, as it starts from neutral atoms. Every run is a single point at a structure that r²SCAN relaxed in our DFT code, in a cell that a learned potential had quenched. A defect's structure is a minimum from a search about one site. It needn't be the lowest there, nor its charge the stable one. The cell has one defect for about 100 O, and a uniform background cancels any charge. Its O are matched to the perfect film's by the least movement, which also names any vacant site, and a distance from the defect is from the nearest of that site and its H. r²SCAN and LAK are meta-GGAs, and HSE06 is a screened hybrid. A shift is a core electron's binding energy, as XPS sees it, less its element's mean in the perfect cell. An initial-state shift has no hole, and is that of the depth of r²SCAN's 1s level, for the metals too. A shift with the hole comes from the cost in total energy of taking an electron from one atom's O 1s, In 3d, Ga 2p or Zn 2p shell and out of the cell, while the valence electrons relax, without spin, and the atoms and the other core electrons are held. That cost less the 1s level's depth is set against its mean over eight O, or two atoms of that metal, drawn at random from the perfect cell, and the difference is added to the initial-state shift. A defect's cell is aligned with the perfect one on the levels of the half of the atoms that lie furthest from the defect. The atoms described are any hydroxyl's O, the nearest metal to any H on metal and, where electrons are trapped, the nearby metal or pair of metals whose spheres gain most s electrons in r²SCAN. Beside an H, those must also match the metals that hold the electrons in our DFT code. If that leaves no O or no metal, the most changed one is added, which is that within 4 Å whose 1s level the defect moves most, up or down. In, Ga and Zn count as bonded to O within 2.65, 2.35 and 2.5 Å, and to H within 2.45, 2.2 and 2.25, and H to O within 1.3.", "film's_making": "The film is modelled by 8 cubic, periodic and stoichiometric cells of 162 atoms, with no surface and no hydrogen of their own. A learned potential cooled each from a melt, at 10 K/ps from 1,900 to 700 K, at no pressure. r²SCAN relaxed the cells to zero pressure, though a cube keeps a shear stress of about 1 GPa, and aged them: it put a vacancy (neutral, and +2) or a proton at each O, or a hydride beside each metal atom, relaxed, undid that and relaxed again, and kept any form that was over 0.04 eV lower with no O–O or metal–metal bond. A wider search can still find lower ones. A sputtered or ALD film isn't made so, and its structure may differ.", "known_errors": "An initial-state shift can have the wrong sign beside a defect: in our first 450 or so defects, r²SCAN's hole added 0.4 to 1.0 eV at a hydroxyl, and took 0.3 to 1.0 eV from a metal with trapped electrons, 0.2 ± 0.1 from a hydride's metal and 0.1 ± 0.2 from an O beside a vacancy. Beside a charged defect that was alone, with no free carriers, the shifts would be roughly 0.2 eV higher for each positive charge and lower for each negative one, which can be 100% of them, and that isn't added. The few drawn atoms leave the zero of the shifts with a hole unsure by about 0.04 eV, or 8% of a shift of 0.5 eV. In five defects' cells, a cutoff of 600 eV or four k-points moved r²SCAN's shifts by at most 0.01 eV, or 2% of their mean size. Between gases, such shifts were within about 5% of those of PySCF with all electrons, though each metal had only two or three gases. No larger cell was tried, and no second code has repeated a film.", "lab_check": "Against hydroxyls' measured O 1s shifts in eight crystalline hydroxides and oxyhydroxides, r²SCAN's were 14% (0.16 eV) off on average, mostly too small, which passes our bar of 25%. LAK's and HSE06's were 12% off. In amorphous InGaZnO₄, ZnGa₂O₄ and ZnAl₂O₄, seven separations of O 1s from a metal's line, less the same in that metal's own oxide, were 92% (0.23 eV) off in r²SCAN, which misses that bar, though the sources themselves scatter by 0.1 to 0.3 eV. The shifts of metal–metal bonds in GaSe and InSe had the right sign and were 33% too small, but are too few for a test. No shift at a vacancy or a hydride was checked.", "series": "XPS shifts: added H atoms in amorphous Ga–Zn oxide (Ga:Zn = 1:1)", "cell": {"name": "cell 4, site 106", "atoms_with_no_defect": "Ga36 Zn36 O90", "side_Å": 12.64, "film's_density_g/cm³": 5.17}, "charge": "−1", "hydrogen_is": "H on metal", "atoms_within_4_Å_of_the_defect_or_described_below,_by_their_numbers_in_this_cell,_xyz_in_Å": "H 162: 0.00 0.00 0.00; Ga 4: -0.81 1.35 -0.44; Zn 43: 2.00 0.78 0.46; O 92: 0.72 2.25 0.82; O 103: -1.73 1.12 1.43; O 112: 2.14 -1.07 0.80; Ga 28: 0.75 -2.25 0.86; O 155: 0.06 1.37 -2.20; O 91: -2.13 -0.14 -1.52; O 151: -0.10 -2.69 -0.75; Zn 36: -1.35 -0.53 2.52; Zn 51: 1.70 0.13 -2.46; Zn 57: -1.91 -2.16 -1.17; O 118: -0.41 -2.12 2.27; Zn 59: -0.27 2.14 2.43; O 119: 2.85 1.43 -1.23; Ga 10: -1.25 0.42 -3.23; Zn 71: 0.79 -2.47 -2.36; O 153: -1.88 2.86 -0.80; O 145: 2.54 -1.61 -2.09; O 148: 0.11 -0.85 -3.61; O 144: -0.16 0.51 3.86; Zn 58: 3.56 -1.66 -0.44", "about_this_form": ["This form came from a search for H on metal, which usually isn't the lowest at this charge: in r²SCAN a hydroxyl beside a metal–metal bond is often lower."], "atoms": [{"line": "O 1s of atom 92", "is": "the most changed O within 4 Å", "neighbours_(and_how_many_O_each_metal_has)": "Ga at 1.85 Å (4 O), Zn at 1.89 Å (4 O), Zn at 1.98 Å (4 O), Ga at 2.17 Å (5 O)", "from_the_defect_Å": 2.5, "in_the_perfect_film": "Ga at 1.90 Å (4 O), Zn at 1.92 Å (4 O), Ga at 1.99 Å (4 O), Zn at 2.00 Å (4 O)", "moved_from_there_Å": 0.09, "initial-state_shift_in_r²SCAN_eV": 0.5, "of_which_the_change_from_the_perfect_film_eV": -0.63, "shift_with_the_hole_eV": {"r²SCAN": 0.46, "LAK": 0.45, "HSE06": 0.46}}, {"line": "Ga 2p of atom 4", "is": "the nearest metal to an H on metal", "neighbours": "O at 1.89, 1.96, 2.10, 2.17 and 2.27 Å; H at 1.63 Å; nearest metal Ga at 2.97 Å", "from_the_defect_Å": 1.63, "in_the_perfect_film": "O at 1.81, 1.81, 1.94 and 1.99 Å; nearest metal Zn at 2.95 Å", "moved_from_there_Å": 0.3, "initial-state_shift_in_r²SCAN_eV": -0.03, "of_which_the_change_from_the_perfect_film_eV": -0.44, "shift_with_the_hole_eV": {"r²SCAN": -0.26, "LAK": -0.21, "HSE06": -0.3}}], "other_atoms_within_4_Å": {"columns": "the atom (and its neighbours), its distance from the defect in Å, its initial-state shift in r²SCAN, and the change in that from the perfect film, in eV", "rows": ["Zn 43 (4 O and 1 H, was 4 O) 2.19 -0.30 -0.14", "O 103 (Ga2Zn2) 2.51 0.26 -0.62", "O 112 (GaZn2) 2.52 -0.76 -0.11", "Ga 28 (4 O) 2.52 -0.40 0.04", "O 155 (Ga2Zn2, was Ga2Zn) 2.59 -0.44 -0.24", "O 91 (Ga3Zn, was Ga2Zn) 2.62 0.43 0.28", "O 151 (GaZn2) 2.80 0.02 0.03", "Zn 36 (4 O) 2.91 -0.14 -0.20", "Zn 51 (5 O) 3.00 -0.10 0.12", "Zn 57 (4 O) 3.11 0.14 0.25", "O 118 (GaZn2) 3.13 -0.52 -0.06", "Zn 59 (4 O) 3.25 0.74 -0.31", "O 119 (GaZn3) 3.42 -0.25 -0.13", "Ga 10 (5 O) 3.48 0.17 0.09", "Zn 71 (4 O) 3.51 0.41 0.17", "O 153 (Ga2Zn) 3.52 -0.63 -0.23", "O 145 (Zn4) 3.66 -0.31 0.08", "O 148 (Ga2Zn2) 3.71 0.07 0.07", "O 144 (GaZn3) 3.90 0.33 -0.27", "Zn 58 (4 O) 3.96 -0.79 -0.18"]}, "initial-state_shifts_in_r²SCAN_of_the_cell's_90_O": {"mean_change_from_the_perfect_film_of_the_12_within_4_Å_eV": -0.15, "greatest_eV": {"here": 0.75, "at_the_same_sites_in_the_perfect_film": 1.13}, "number_over_+0.8_eV": {"here": 0, "at_the_same_sites_in_the_perfect_film": 2}}, "rough_addition_to_the_shifts_beside_the_defect_if_it_were_alone,_with_no_background_or_free_carriers,_as_a_point_charge_in_the_film's_calculated_static_permittivity_eV": -0.24, "mean_seconds_for_one_hole_on_16_vCPUs,_with_the_last_two_starting_from_r²SCAN's_orbitals": {"the start in PBEsol": 389, "r²SCAN": 482, "LAK": 550, "HSE06": 3435}, "run_times": ["r²SCAN ground state, with core levels and field gradients, in VASP, 2 runs (162 to 163 atoms): 352 to 438 s each on 16 vCPUs (AMD EPYC, Intel Xeon).", "single points with a core hole in r²SCAN, then LAK, then HSE06, in VASP, 2 runs (163 atoms): 4,211 to 5,506 s each on 16 vCPUs (AMD EPYC).", "LAK ground state, with core levels and field gradients, in VASP (163 atoms): 702 s on 16 vCPUs (AMD EPYC).", "HSE06 ground state, with core levels and field gradients, in VASP (163 atoms): 4,296 s on 16 vCPUs (AMD EPYC)."]}